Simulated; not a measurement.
{"formula": "Zr5Pd4Zn", "space_group": "P4/mmm", "property": "optical response and colour of a metal", "method": {"name": "r²SCAN", "program": "dft", "known_error": "In our tests on 21 metals, its reflectance near 633 nm missed the measured one by 4 percentage points in the median, but by 19 to 28 in copper, TiN and AuAl₂, and in an earlier test by 38 in VN."}, "notes": ["The spectrum is that of independent particles, without local fields or spin–orbit coupling. The free electrons' damping isn't calculated, but taken as 0.1 eV. The transitions between bands are smeared by 0.1 eV, and their lifetimes, which would smooth peaks and dips, are left out.", "A reflectance is a flat surface's at normal incidence, and the colour is that of its mirror reflection in daylight. They and ε are means over polarisations. The film is free-standing and has that mean ε, and the sunlight is AM1.5G. The sphere is far smaller than the wavelength, and a value for a range is a mean over photon energy. The dip is the lowest clear local minimum from 390 to 750 nm, and its place is only rough.", "The lowest plasmon is taken as the first energy at which ε₁ rises through zero with an ε₂ under 2, or under 5 if that zero is sharp. The strongest peak of energy loss can lie far higher. Over 8 eV ε₁ often grazes zero, so the plasmon can be many eV wide, and another zero could have counted. Its energy hasn't been tested against measurement."], "values": {"unscreened_plasma_energy_of_free_electrons_eV": 4.62, "least_unscreened_plasma_energy_over_polarisations_eV": 3.57, "polarisation_of_plasmon_and_onset": "across c", "lowest_plasmon_eV": 11.96, "interband_onset_eV": null, "reflectance_percent": {"450 nm": 39, "550 nm": 56, "633 nm": 65, "650 nm": 66}, "permittivity_at_633_nm": {"ε1": -9.1, "ε2": 13}, "dip_in_reflectance": {"wavelength_nm": 400, "reflectance_percent": 30}, "interband_ε2": {"0.5 eV": 103, "0.75 eV": 49, "1 eV": 32, "1.25 eV": 24, "1.5 eV": 20, "2 eV": 12, "3 eV": 6.3, "5 eV": 11}, "plasmonic_quality_−ε1/ε2_at_633_nm": 0.72, "colour_CIELAB": {"L*": 80, "a*": 1, "b*": 18, "C*": 18}, "sunlight_absorbed_by_an_opaque_piece_percent": 36, "daylight_through_a_10_nm_film_percent": 39, "width_of_hyperbolic_range_eV": 0.0, "absorption_of_a_small_sphere_in_water_um2_per_um3": {"400 to 700 nm": 26, "700 to 1350 nm": 4.8}, "mean_interband_ε2_from_800_to_2500_nm": 39}, "structure": {"cell": {"a": 3.433, "c": 15.708}, "sites": [["Zr", "1a", 0, 0, 0], ["Zr", "2g", 0, 0, 0.1981], ["Zr", "2g", 0, 0, 0.4], ["Pd", "2h", 0.5, 0.5, 0.1015], ["Pd", "2h", 0.5, 0.5, 0.3027], ["Zn", "1d", 0.5, 0.5, 0.5]], "relaxed_in": "r²SCAN", "starting_structure": "a calculated one from the Alexandria database"}, "ground_state": {"method": "r²SCAN", "program": "dft", "energy_above_hull_meV_per_atom": 82, "magnetic_order": "none"}, "notes_on_the_results": {"notes": ["The free electrons' plasma energy is 4.62 eV (5.1 across c and 3.6 along c). The plasmon is given for light polarised across c, where the crystal conducts best. That polarisation's ε₁ first rises through zero at 2.77 eV, but with an ε₂ of 6.6 that is too damped to count as a plasmon. The lowest zero that is sharp, or has little loss, is the plasmon at 11.96 eV.", "Up to 8 eV, the mean ε₂ of the transitions between bands has a local peak of 14 at 4.2 eV. For light polarised across c, the ε₂ of the transitions between bands is already over 1 at 0.3 eV, the lowest energy that is looked at, so no onset is given. A clear window, in which it stays under 1 just above the plasmon, is looked for only where the plasmon lies under 5 eV.", "At 633 nm, depending on the polarisation, it reflects 62% across c and 69% along c, a contrast of 7 points.", "Between 0.5 and 5 eV, a small sphere of it in water absorbs with its most prominent peak at 2.76 eV, where its cross-section for each volume is 36 μm² per μm³ and ε is −2.1 + 7.6i for the polarisation that absorbs most. By 5 eV that cross-section has risen further, to 46. The sphere's plasmon needs ε₁ near −3.5 and a small ε₂.", "From 4.27 eV to 5.02 eV, ε₁ is negative for one polarisation and positive for another, and that is the widest of several such stretches. But to count as hyperbolic it has to be larger in size than ε₂ in both, and no such range is 0.05 eV wide. Within that stretch it comes nearest at 4.37 eV, where ε is 2.0 + 12i across c and −2.8 + 16i along c."]}, "run_times": {"this_property": ["r²SCAN single point with independent-particle optics (10 atoms, 324 k-points, 162-point k-mesh for the optics, 175 bands, k·p interpolation between the k-points): 2.1 min on 4 vCPUs (AMD EPYC)."]}}